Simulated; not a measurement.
{"formula": "GaSb", "space_group": "F-43m", "property": "the electronic and static permittivities, Born charges and optical vibrations at Γ", "method": {"name": "the dielectric response, starting from the crystal as relaxed in r²SCAN0", "program": "our DFT code", "as_run": ["Our DFT code calculated the response to a field and the vibrations at Γ by perturbation theory in r²SCAN0, for the relaxed crystal."], "in_general": "Perturbation theory gives the electronic permittivity and, except in most magnets, the Born charges. Where it can't take the ground state's functional, another stands in. Harmonic vibrations give the ions' part. Against measurements, r²SCAN's electronic permittivity was typically 5% off (HSE06's 2%), at worst 31% high or 66% low, and the top frequency 3%. Across 120 crystals, r²SCAN's static permittivity was typically 4% off below 20, and 21% above. Our DFT code gives the electrons' response and force constants. A repeat uses VASP. Our own scripts take slopes where runs give only forces or Berry phases, impose symmetry and sum rules, find the modes, and apply Gonze and Lee's formulas."}, "notes": ["Our DFT code calculated the response to a field and the vibrations at Γ by perturbation theory in r²SCAN0, for the relaxed crystal."], "caution": "Some of these results are doubtful; see the notes after them.", "structure": {"cell": {"a": 6.096}, "sites": [["Ga", "4a", 0, 0, 0], ["Sb", "4c", 0.25, 0.25, 0.25]], "relaxed_in": "r²SCAN0", "starting_structure": "a calculated one from the Materials Project"}, "values": {"electronic_permittivity": null, "static_permittivity": null, "refractive_index": null, "birefringence": null, "lowest_optical_vibration_at_Γ_in_cm⁻¹": null, "highest_vibration_at_Γ_without_the_longitudinal_shift_in_cm⁻¹": null, "highest_vibration_at_Γ_with_the_longitudinal_shift_in_cm⁻¹": null}, "notes_on_the_results": {"notes": ["This tool's values are printed only as calculated, and are too unsure to count as results. The response to a field didn't converge with the k-points of our usual mesh, nor with those of a finer one.", "Electronic permittivity ε∞, with the ions held: 11.82. Well below the gap and above the vibrations, the mean gives a refractive index of 3.438.", "Born charges in e, as means over directions: Ga +1.78, Sb −1.78.", "Static permittivity, with the ions free and the cell held: 13.0. The ions' part comes from the vibration at 233 cm⁻¹, whose kinetic energy is 64% Ga and 36% Sb.", "Optical vibrations at Γ, without the longitudinal shift, in cm⁻¹: 233* (×3). Those marked * are infrared-active. With the field that a long polar wave brings, the highest frequency in any direction is 244 cm⁻¹."], "on_the_method": {"caveats": ["This tool's values are printed only as calculated, and are too unsure to count as results."]}}, "run_times": {"this_calculation": ["Our DFT code, r²SCAN0 DFPT Γ-point phonons with their ground state (2 atoms, 9×9×9 k-mesh): 94 s on 32 vCPUs (Intel Xeon).", "Our DFT code, r²SCAN0 single point (2 atoms, 5×5×5 k-mesh): 5 s on 16 vCPUs (Intel Xeon).", "Our DFT code, r²SCAN0 DFPT permittivity and Born charges with their ground state, 2 runs (2 atoms): 15 s (5×5×5 k-mesh) and 2.9 min (8×8×8 k-mesh) on 16 vCPUs (Intel Xeon).", "Together these used 1.7 vCPU-hours."]}}